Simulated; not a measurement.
{"material": "amorphous SiO₂", "defect": "interstitial H", "method": "These results are calculated by density functional theory, in the hybrid HSE06 unless a key names another functional. The film is modelled by 6 periodic cells, with no surface, which were chosen from 12 for a low energy, a wide gap and few dangling bonds. First the learned potential PET-MAD-S 1.6 quenched them from the melt at about 80 K/ps, with springs to keep hot anions from pairing. r²SCAN then aged each by keeping whichever of over 100 local disturbances lowered it, and r²SCAN+rVV10 relaxed it to zero stress. Plain r²SCAN then relaxed its atoms once more. Each site is a random hollow of a cell. The film only relaxes about the defect, and isn't melted or annealed with it, so an impurity that was there during growth may be bonded otherwise. The search can move the defect by a bond or more, and to another place at each charge. Our plane-wave PAW DFT code relaxed each charge at fixed volume and spin, first in r²SCAN (500 eV) from distorted starts and from the neighbouring charges' structures, and then in HSE06 (450 eV) from the best of those, at the k-point (¼, ¼, ¼), with Γ too for the band edges. Spin–orbit coupling and zero-point motion are left out. Charged cells have Kumagai and Oba's correction, and vertical levels that of Gake et al., both in our own code, with the film's dielectric constants from perturbation theory in r²SCAN, at Γ in one to three of its cells.", "known_error": "In our tests, mostly on vacancies, H and main-group guests in oxides and nitrides, a site's thermodynamic level in HSE06 moved by 0.05 eV in VASP at the same structures (root mean square), by 0.2 in a cell four times as large, and by 0.2 with 60% more starts, which moved a mean of six sites by 0.1. Most hardly moved, and a few by 1 eV or more. Those starts moved HSE06's vertical levels by 0.4 eV, and formation energies in both HSE06 and r²SCAN by 0.2, apart from two sites in Si₃N₄. Where we compared them, HSE06's gaps of such cells lay from about 1.5 eV under measured ones (SiO₂ and AlN) to about 1 over (Nb₂O₅), so whether a level near an edge is in a real film's gap isn't settled.", "check_against_measurements": "In HSE06, eleven vertical levels in amorphous oxides were 0.9 eV from measured absorption, photoemission and detrapping energies (root mean square), which misses our bar of 0.6, though an absorption also has the attraction that these leave out. The error in a change was 1.2 eV, against 2.1 for predicting none. HSE06's thermodynamic levels in two silicate glasses failed against redox potentials in melts: under 80% of pairs were in order, and changes were worse than predicting none. A melt compensates each charge and these cells don't, and the errors follow the defect's charge, by about 1 eV for each unit.", "warnings": ["Some of these results are doubtful; see the notes after them."], "definitions": "A level is the Fermi level at which two relaxed charges are equal in energy, whatever barrier lies between them. A vertical level keeps the atoms of its first charge, and has no attraction between electron and hole. Each method's edges are its own highest filled and lowest empty levels of the same cell with nothing added. They can be tail states, and they and the film's own traps can lie on the miscoordinated atoms that a fast quench leaves. U is the level at which a charge gains an electron less that at which it loses one. It is given only at sites where every carrier is on or beside the defect, so its mean needn't be the difference of the mean levels. A carrier counts as spread if under about half of it lies in a sphere of 15 atoms' volume. So small a cell can't hold a shallow, hydrogen-like state. A state with no unpaired electron is spin-restricted. Each method has its own state of each charge, which is the lowest that it found, except that one with a spread carrier has to be 0.7 eV lower to count, and one with a carrier trapped elsewhere 0.5 eV. Charges that weren't tried can be lower, as the film itself can trap further carriers. A bond is any contact within 0.45 Å of the covalent radii's sum that no third atom bridges at over 80°. Formation energies have the Fermi level at the method's own valence edge, and exchange atoms with H₂ molecules. They leave out what the glass itself gained, where undoing the defect shows a gain. An atom's spin or share is that in its Voronoi cell.", "charges_tried": ["+1", "0", "−1"], "site": "2 of 12", "place_angstrom": [1.69, 0.75, 5.24], "the_host_cells_atoms_by_number_of_bonds_in_r2scan": {"O": {"2": 72}, "Si": {"4": 36}}, "structure_before_relaxing_made_from_the_r2scan_host": {"lattice_angstrom": [[11.727, 0.015, -0.007], [0.015, 11.403, 0.171], [-0.007, 0.171, 11.573]], "positions_angstrom": {"O1": [3.82, 2.45, 1.67], "O2": [4.86, 1.62, 11.24], "O3": [5.85, 9.45, 1.54], "O4": [7.17, 10.68, 3.38], "O5": [0.85, 3.22, 7.81], "O6": [8.36, 8.76, 2.03], "O7": [6.43, 3.31, 5.99], "O8": [9.11, 4.17, 11.43], "O9": [11.18, 3.27, 10.03], "O10": [3.22, 9.47, 1.35], "O11": [8.32, 3.77, 4.19], "O12": [1.16, 5.36, 11.24], "O13": [7.91, 1.78, 7.53], "O14": [8.79, 6.46, 0.84], "O15": [11.63, 5.28, 2.88], "O16": [5.78, 6.83, 11.23], "O17": [3.09, 5.37, 9.44], "O18": [7.32, 2.04, 10.7], "O19": [3.64, 5.29, 0.4], "O20": [8.17, 5.28, 6.36], "O21": [9.35, 11.15, 6.89], "O22": [2.46, 0.52, 0.26], "O23": [4.16, 6.84, 4.23], "O24": [1.59, 3.27, 2.78], "O25": [9.71, 1.6, 11.51], "O26": [4.35, 0.02, 2.32], "O27": [10.11, 4.2, 7.78], "O28": [1.82, 3.36, 5.32], "O29": [9.74, 2.1, 5.67], "O30": [3.39, 2.97, 7.4], "O31": [10.5, 1.63, 8.13], "O32": [2.71, 7.66, 7.98], "O33": [7.91, 6.12, 9.99], "O34": [2.26, 5.29, 6.94], "O35": [10.15, 9.5, 11.03], "O36": [11.37, 3.28, 1.02], "O37": [10.45, 6.17, 10.46], "O38": [9.48, 6.71, 3.33], "O39": [6.07, 1.78, 3.05], "O40": [0.41, 8.67, 6.94], "O41": [2.91, 10.07, 10.35], "O42": [8.49, 11.21, 10.05], "O43": [2.39, 10.21, 7.74], "O44": [5.48, 5.63, 2.1], "O45": [10.49, 5.0, 5.21], "O46": [3.56, 0.79, 8.89], "O47": [9.61, 8.83, 5.98], "O48": [8.69, 1.38, 3.32], "O49": [3.83, 4.37, 3.79], "O50": [10.86, 8.05, 1.54], "O51": [5.88, 4.16, 11.47], "O52": [2.65, 8.63, 5.55], "O53": [0.72, 6.24, 8.84], "O54": [0.58, 7.9, 10.9], "O55": [0.8, 9.96, 0.5], "O56": [4.88, 9.89, 8.46], "O57": [7.2, 9.56, 7.13], "O58": [11.51, 7.32, 4.8], "O59": [6.25, 5.4, 4.52], "O60": [7.83, 11.16, 0.94], "O61": [7.63, 8.71, 10.56], "O62": [7.03, 0.81, 5.27], "O63": [10.34, 6.71, 7.13], "O64": [10.8, 2.86, 3.47], "O65": [5.33, 1.24, 7.14], "O66": [3.54, 1.84, 4.09], "O67": [5.32, 2.93, 9.14], "O68": [4.46, 9.29, 3.81], "O69": [5.12, 8.33, 6.26], "O70": [9.31, 9.15, 8.58], "O71": [6.15, 7.63, 8.66], "O72": [2.7, 3.19, 10.94], "Si73": [8.33, 0.85, 11.11], "Si74": [0.28, 6.41, 10.38], "Si75": [0.06, 3.68, 2.53], "Si76": [5.88, 2.74, 10.65], "Si77": [4.47, 9.85, 2.3], "Si78": [10.8, 6.07, 4.03], "Si79": [5.82, 8.86, 7.63], "Si80": [11.47, 8.79, 0.22], "Si81": [9.37, 1.3, 7.03], "Si82": [6.67, 1.8, 6.49], "Si83": [3.46, 10.57, 8.91], "Si84": [10.33, 3.1, 11.4], "Si85": [8.88, 9.63, 10.06], "Si86": [6.84, 7.34, 10.1], "Si87": [11.11, 3.1, 8.43], "Si88": [3.4, 1.83, 0.23], "Si89": [8.82, 9.66, 7.13], "Si90": [2.02, 8.8, 7.04], "Si91": [7.33, 9.98, 1.93], "Si92": [4.92, 5.55, 3.63], "Si93": [2.36, 10.31, 0.25], "Si94": [4.12, 8.26, 4.99], "Si95": [10.93, 7.91, 6.2], "Si96": [4.49, 1.52, 2.82], "Si97": [7.23, 0.81, 3.68], "Si98": [7.3, 4.45, 5.26], "Si99": [9.41, 2.56, 4.17], "Si100": [9.04, 5.75, 11.09], "Si101": [2.69, 3.24, 3.97], "Si102": [2.24, 6.15, 8.3], "Si103": [2.64, 4.81, 10.9], "Si104": [4.38, 2.0, 8.19], "Si105": [9.36, 7.51, 1.93], "Si106": [5.25, 5.38, 0.51], "Si107": [9.77, 5.28, 6.65], "Si108": [2.07, 3.68, 6.87], "H109": [1.69, 0.75, 5.24]}}, "gap_in_hse06_ev": 7.51, "gap_in_r2scan_ev": 6.36, "levels": [{"charges": "+1/0", "above_valence_edge_in_hse06_ev": 5.12, "below_conduction_edge_in_hse06_ev": 2.39, "above_valence_edge_in_r2scan_ev": 4.12}, {"charges": "0/−1", "above_valence_edge_in_hse06_ev": 4.08, "below_conduction_edge_in_hse06_ev": 3.43, "above_valence_edge_in_r2scan_ev": 3.24}, {"charges": "+1/−1", "above_valence_edge_in_hse06_ev": 4.6, "below_conduction_edge_in_hse06_ev": 2.91, "above_valence_edge_in_r2scan_ev": 3.68}], "vertical_levels": [{"from_charge": "0", "to_charge": "+1", "above_valence_edge_in_hse06_ev": -1.09, "below_conduction_edge_in_hse06_ev": 8.6, "notes_on_hse06": ["Here it lies within the valence band."]}, {"from_charge": "0", "to_charge": "−1", "above_valence_edge_in_hse06_ev": 7.29, "below_conduction_edge_in_hse06_ev": 0.22}], "u_by_charge_in_hse06_ev": {"0": -1.04}, "states_in_hse06": [{"charge": "+1", "unpaired_electrons": 0, "carriers": "on or beside the defect", "lowest_of_the_charges_tried_at_fermi_levels": "below 4.60 eV", "formation_energy_in_hse06_ev": -2.79, "formation_energy_in_r2scan_ev": -1.85, "correction_included_in_hse06_ev": 0.45, "bonds_of_the_added_H": "O at 0.98 Å", "unpaired_electrons_tried_in_either_method": [0], "starts": {"HSE06": 1, "r²SCAN": 22}, "largest_force_ev_per_angstrom": 0.031, "relaxed_positions_of_atoms_that_moved_over_0.15_angstrom": {"O1": [3.65, 2.33, 1.75], "O5": [0.57, 3.15, 7.65], "O7": [6.44, 3.42, 5.87], "O13": [7.62, 1.72, 7.52], "O21": [9.2, 11.23, 6.83], "O23": [4.02, 6.72, 4.26], "O26": [4.26, -0.1, 2.46], "O27": [9.98, 4.32, 7.87], "O28": [2.04, 3.22, 5.45], "O29": [9.51, 2.24, 5.77], "O30": [3.1, 2.97, 7.84], "O31": [10.18, 1.72, 8.23], "O34": [2.11, 5.24, 6.99], "O39": [6.08, 1.73, 2.89], "O46": [3.74, 0.67, 8.93], "O49": [3.93, 4.27, 3.76], "O62": [6.78, 0.86, 5.2], "O65": [4.99, 1.54, 6.86], "O68": [4.55, 9.09, 3.72], "Si81": [9.13, 1.35, 7.07], "Si82": [6.49, 1.9, 6.39], "Si87": [10.91, 3.14, 8.46], "Si96": [4.53, 1.42, 2.71], "Si108": [1.93, 3.64, 7.0], "H109": [3.91, 1.55, 5.03]}}, {"charge": "0", "unpaired_electrons": 1, "carriers": "on or beside the defect", "formation_energy_in_hse06_ev": 2.33, "formation_energy_in_r2scan_ev": 2.27, "bonds_of_the_added_H": "none", "atoms_with_most_spin": [{"atom": "H109", "spin": 0.94}], "unpaired_electrons_tried_in_either_method": [1], "starts": {"HSE06": 1, "r²SCAN": 28}, "largest_force_ev_per_angstrom": 0.002, "relaxed_positions_of_atoms_that_moved_over_0.15_angstrom": {"H109": [0.33, -0.12, 9.27]}}, {"charge": "−1", "unpaired_electrons": 0, "lowest_of_the_charges_tried_at_fermi_levels": "above 4.60 eV", "formation_energy_in_hse06_ev": 6.4, "formation_energy_in_r2scan_ev": 5.51, "correction_included_in_hse06_ev": 0.35, "bonds_of_the_added_H": "Si at 1.47 Å", "unpaired_electrons_tried_in_either_method": [0], "starts": {"HSE06": 1, "r²SCAN": 16}, "largest_force_ev_per_angstrom": 0.033, "relaxed_positions_of_atoms_that_moved_over_0.15_angstrom": {"O1": [3.6, 2.3, 1.75], "O2": [4.91, 1.59, 11.41], "O3": [5.76, 9.7, 1.44], "O6": [8.12, 8.64, 2.01], "O7": [6.42, 3.4, 6.12], "O8": [9.36, 4.32, 11.31], "O9": [11.21, 3.08, 9.94], "O10": [3.18, 9.46, 1.15], "O12": [1.32, 5.34, 11.06], "O14": [9.23, 6.61, 0.66], "O16": [6.0, 6.74, 11.33], "O17": [3.43, 5.37, 9.49], "O21": [9.14, 11.04, 6.89], "O23": [3.99, 6.65, 4.33], "O24": [1.51, 3.33, 2.96], "O26": [3.99, -0.13, 2.58], "O28": [1.94, 3.64, 5.45], "O29": [9.75, 1.89, 5.49], "O30": [3.46, 3.07, 7.51], "O31": [10.62, 1.58, 7.89], "O32": [3.85, 7.6, 8.01], "O33": [8.14, 6.24, 9.94], "O34": [2.41, 5.49, 7.16], "O35": [10.2, 9.36, 10.97], "O36": [11.53, 3.31, 0.96], "O37": [10.76, 6.22, 10.12], "O39": [5.84, 1.62, 3.05], "O40": [0.27, 8.89, 6.73], "O41": [2.67, 10.07, 10.18], "O42": [8.62, 11.22, 10.15], "O43": [2.31, 10.33, 7.58], "O47": [9.38, 8.7, 6.03], "O48": [8.49, 1.46, 3.2], "O49": [3.94, 4.23, 3.73], "O50": [10.74, 8.45, 1.8], "O51": [5.94, 4.09, 11.61], "O53": [1.43, 6.99, 9.05], "O54": [0.6, 7.81, 11.42], "O55": [0.72, 10.09, 0.49], "O57": [6.97, 9.37, 7.26], "O58": [11.35, 7.39, 4.73], "O60": [7.96, 11.14, 1.03], "O63": [10.5, 6.69, 7.13], "O64": [10.63, 2.92, 3.31], "O66": [3.36, 1.82, 4.21], "O67": [5.35, 2.86, 9.28], "O68": [4.41, 8.94, 3.55], "O69": [5.14, 8.35, 6.06], "Si74": [0.58, 6.6, 10.36], "Si77": [4.34, 9.8, 2.22], "Si79": [5.41, 8.56, 7.69], "Si80": [11.43, 8.86, 0.38], "Si81": [9.39, 1.19, 6.91], "Si83": [3.35, 10.57, 8.79], "Si89": [8.54, 9.55, 7.16], "Si90": [1.62, 9.68, 6.27], "Si93": [2.28, 10.33, 0.11], "Si96": [4.24, 1.4, 2.93], "Si100": [9.38, 5.89, 10.9], "Si102": [2.85, 6.46, 8.4], "Si103": [2.82, 4.82, 10.87], "Si108": [2.19, 3.9, 7.02], "H109": [1.22, -0.63, 5.2]}}], "notes_on_the_results": {"warnings": ["HSE06 often shares a hole between two O in silica, as at five of our six sites of Al there, where spin resonance finds it on one."]}}